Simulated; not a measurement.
{"formula": "La2Ti3O9", "space_group": "P-1", "property": "Bader charges", "method": {"name": "r²SCAN, with Bader's analysis of the density", "program": "our DFT code", "known_error": "In our tests on over 100 crystals, our DFT code's and VASP's mean charges of an element differed by 0.01 e in the median, and by about 0.3 e at most, in perchlorates, where our DFT code's match a calculation with all the electrons."}, "notes": ["Sites are numbered by element in the order of the structure's list, and are given only where an element's atoms differ by 0.05 e or more.", "A Bader charge is not an oxidation state: in a salt it's usually smaller, and in an alloy it also counts how the atoms share the space.", "Our own script averages the atoms' charges, and gives any maximum of the density on a bond between two like atoms of a non-metal or metalloid to those atoms.", "The remaining notes are on the crystal's structure and ground state.", "In a wide-gap oxide of Ti, V, Nb, Ta, Mo or W, the gap in r²SCAN is typically 0 to 15% below the measured edge of absorption, by our tests."], "caution": "The crystal's structure or ground state is in some doubt; see the notes after the results.", "structure": {"cell": {"a": 5.839, "b": 7.977, "c": 8.858, "alpha": 108.43, "beta": 107.52, "gamma": 90.92}, "sites": [["La", "2i", 0.1206, 0.1924, 0.2147], ["La", "2i", 0.1937, 0.8171, 0.4193], ["Ti", "2i", 0.2378, 0.5218, 0.0058], ["Ti", "2i", 0.343, 0.4946, 0.6566], ["Ti", "2i", 0.424, 0.078, 0.8505], ["O", "2i", 0.005, 0.6703, 0.0555], ["O", "2i", 0.1191, 0.0055, 0.6908], ["O", "2i", 0.1572, 0.5655, 0.7953], ["O", "2i", 0.1448, 0.3072, 0.4988], ["O", "2i", 0.286, 0.9958, 0.0018], ["O", "2i", 0.3457, 0.5408, 0.2395], ["O", "2i", 0.4222, 0.6771, 0.6017], ["O", "2i", 0.4217, 0.9757, 0.3115], ["O", "2i", 0.4449, 0.3241, 0.9324]], "relaxed_in": "r²SCAN", "starting_structure": "a calculated one from the Materials Project"}, "values": {"mean_charges_e": {"La": 2.24, "Ti": 2.28, "O": -1.26}, "charges_of_unlike_sites_e": {"Ti1": 2.32, "Ti2": 2.23, "Ti3": 2.29, "O1": -1.18, "O2": -1.27, "O3": -1.25, "O4": -1.25, "O5": -1.32, "O6": -1.26, "O7": -1.24, "O8": -1.27, "O9": -1.27}, "mean_basin_volumes_Å3": {"La": 18.4, "Ti": 7.5, "O": 14.0}}, "ground_state": {"method": "r²SCAN", "program": "our DFT code", "energy_above_hull_meV_per_atom": 46, "magnetic_order": "none"}, "notes_on_the_results": {"notes": ["The remaining notes are on the crystal's structure and ground state.", "Another structure of this formula, one from the Materials Project in space group C2, lies 16 meV per atom below the crystal."]}, "run_times": {"this_property": ["Our DFT code, r²SCAN single point with Bader charges (28 atoms, 112 k-points): 29 s on 16 vCPUs (AMD EPYC)."]}}